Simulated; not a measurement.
{"formula": "NaU2O2Br6", "space_group": "Immm", "property": "magnetic ordering temperature, exchange couplings and magnons", "method": {"name": "r²SCAN+rVV10 fit to collinear orders' energies, with a classical Monte Carlo", "program": "The DFT code and UppASD 6.0.2", "known_error": "Our tests had too few crystals with such spins to give its error."}, "notes": ["These values belong to the calculated collinear order, which may well not be the real one, and another order would have others.", "The couplings are from the energies of collinear orders, with the relaxed crystal held. 13 runs were made, in cells of up to 22 atoms. The k-meshes have 32 to 81 points.", "The Curie–Weiss temperature is much rougher than an ordering temperature, and can have the wrong sign where couplings compete.", "With the same couplings, quantum spins S would have mean-field and Curie–Weiss temperatures (S + 1)/S times as large as these classical ones.", "The remaining notes are on the crystal's structure and ground state.", "A partly filled 5f shell has several states in r²SCAN, and a calculation can end in one that is up to 0.1 eV per atom above the lowest, with another gap and another ranking of the magnetic orders.", "The ground state's moments on uranium are the spins alone, without the orbital moments that spin–orbit coupling brings. The real moments on uranium, and their order, may be quite different, or they may vanish.", "r²SCAN puts the filled 5f levels of uranium too high and the empty ones too low, so the real gap may be much wider than r²SCAN's, as it was by 1.5 to 2 eV in our tests of three dioxides.", "r²SCAN+rVV10 can choose the wrong magnetic order, or give one to a crystal that really has none."], "caution": "Some of these results are doubtful; see the notes after them.", "structure": {"cell": {"a": 4.107, "b": 11.948, "c": 12.91}, "sites": [["Na", "2a", 0, 0, 0], ["U", "4h", 0, 0.1812, 0.5], ["O", "4g", 0, 0.3218, 0], ["Br", "4i", 0, 0, 0.3546], ["Br", "8l", 0, 0.3485, 0.3546]], "relaxed_in": "r²SCAN+rVV10", "starting_structure": "a calculated one, made by putting other elements into a structure from the Materials Project or the Crystallography Open Database and relaxing it with the learned potential PET-OMat"}, "values": {"neel_temperature_K": null}, "ground_state": {"method": "r²SCAN+rVV10", "program": "dft", "energy_above_hull_meV_per_atom": 23, "magnetic_order": "antiferromagnetic"}, "notes_on_the_results": {"notes": ["Because of the f moments of U, none of the figures below is given as a value.", "They are fitted to E = −Σ J e·e over pairs of unit vectors, so a positive J favours parallel spins. There are 5 couplings, out to 7.6 Å, which take in those of longer bonds. Of the couplings, 1 is too small to tell from none, and taken as none. The fit misses the energies by 1.7 meV per spin, where those energies span 110 meV per spin. So large a misfit could hide weak couplings that matter, so the results are rough. The spins are U 1.5 μB, by the orders' net moments. Spin–orbit coupling is left out, and the functional describes the f moments of U badly, so what follows may be far from the truth.", "The chief couplings in meV, each with the first atom's number of such neighbours and how their spins lie: U–U −4.8 (2 at 4.11 Å, opposed), +95.3 (1 at 4.33 Å, parallel), −1.4 (2 at 5.97 Å, opposed), +6.3 (1 at 7.62 Å, opposed).", "All of one atom's couplings add up to: U +101 meV. In such a sum each counts as positive where it favours this order. In the model, parallel spins lie 6.0 meV per spin above this order, with the structure held.", "Cooled in UppASD, the model ends in a spiral or canted state, 6.3 meV per spin below this order. That gain is 11.1% of the cooled state's energy. In that state the U–U pairs at 7.62 Å that are opposed in this order have a mean cosine of +1.00.", "In a classical Monte Carlo (UppASD) the cooled state orders at 62 K, against 441 K in mean field. That state isn't the collinear order that was calculated. In one direction its order has next to no stiffness, since its layers or chains are hardly coupled or since couplings cancel, and a lone layer or chain of such spins never quite orders. So the Monte Carlo's figure is only an estimate: the temperature at which the order spreads across the finite sample that was simulated, or across one of its layers. Whether and where the real crystal orders would depend on its anisotropy and on quantum fluctuations, which are left out. The Curie–Weiss temperature is +345 K for these classical spins."]}, "run_times": {"this_property": ["r²SCAN+rVV10 single point, 11 runs (22 atoms, spin-polarised): from 12 s (32 k-points) to 30 s (40 k-points) on 16 vCPUs (Intel Xeon), summing to 4.0 min.", "r²SCAN+rVV10 single point, 2 runs (11 atoms, 81 k-points, spin-polarised): 30 to 47 s each on 4 vCPUs (Intel Xeon).", "UppASD, classical Heisenberg Monte Carlo temperature scan with the model's ground state (4 spins and 12 couplings per cell, supercells of some thousands of spins): 57 s on 16 vCPUs (Intel Xeon).", "Together these used 85 vCPU-minutes."]}}